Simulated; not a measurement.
{"formula": "AuGaCl5", "space_group": "C2/c", "property": "Bader charges", "method": {"name": "r²SCAN+rVV10, with Bader's analysis of the density", "program": "our DFT code", "known_error": "In our tests on over 100 crystals, our DFT code's and VASP's mean charges of an element differed by 0.01 e in the median, and by about 0.3 e at most, in perchlorates, where our DFT code's match a calculation with all the electrons."}, "notes": ["Sites are numbered by element in the order of the structure's list, and are given only where an element's atoms differ by 0.05 e or more.", "A Bader charge is not an oxidation state: in a salt it's usually smaller, and in an alloy it also counts how the atoms share the space.", "Our own script averages the atoms' charges, and gives any maximum of the density on a bond between two like atoms of a non-metal or metalloid to those atoms.", "Electrons between the atoms, as in an electride, count as an atom's unless the density has a maximum there.", "The values leave out spin–orbit coupling."], "caution": "The crystal's structure or ground state is in some doubt; see the notes after the results.", "structure": {"cell": {"a": 8.95, "b": 9.998, "c": 9.004, "beta": 113.62}, "sites": [["Au", "4c", 0.25, 0.25, 0], ["Ga", "4e", 0, 0.1914, 0.25], ["Cl", "4e", 0, 0.7204, 0.25], ["Cl", "8f", 0.1161, 0.3495, 0.1494], ["Cl", "8f", 0.1674, 0.0798, 0.448]], "relaxed_in": "r²SCAN+rVV10", "starting_structure": "a calculated one from the Alexandria database"}, "values": {"mean_charges_e": {"Au": 0.7, "Ga": 1.64, "Cl": -0.47}, "charges_of_unlike_sites_e": {"Cl1": -0.4, "Cl2": -0.41, "Cl3": -0.56}, "mean_basin_volumes_Å3": {"Au": 22.4, "Ga": 11.2, "Cl": 30.2}}, "ground_state": {"method": "r²SCAN+rVV10", "program": "our DFT code", "energy_above_hull_meV_per_atom": 35, "magnetic_order": "none"}, "notes_on_the_results": {"notes": ["The remaining notes are on the crystal's structure and ground state.", "The ground state's bands, in r²SCAN+rVV10, touch or overlap only slightly, and that functional can close a real gap."]}, "run_times": {"this_property": ["Our DFT code, r²SCAN+rVV10 single point with Bader charges (14 atoms, 240 k-points): 22 s on 16 vCPUs (Intel Xeon)."]}}